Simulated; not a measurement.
{"film": "amorphous ZnSnO₃", "guest": "Ge", "charge": "+4", "method": "Plane-wave PAW DFT in our DFT code, at Γ, in fixed periodic cells with one added atom of the guest. Many starts were proposed by a learned potential, and r²SCAN found every structure here, with a cutoff of 330 eV, coarse grids and a held total spin. Energies are single points at those structures, with a free spin and the program's search for lower electronic states, in r²SCAN, r²SCAN+rVV10 and PBEsol at 570 eV, and in HSE06 and DD-PBE0 at 510 eV. (The cutoffs are smooth, and the program's warnings quote their upper ends, 10% higher.) Another method may prefer another site, spin or path than r²SCAN's. DD-PBE0 is PBE0 with 1/ε∞ of exact exchange, here 0.24. A full shell with a wide gap was tested for a magnetic state only in r²SCAN. There is no spin–orbit coupling, and no thermal or zero-point term. A cell's highest filled and lowest empty Kohn–Sham levels are given where they lie at the guest, shifted for its images, which can put them outside the gap.", "cells": "The film is modelled by 6 periodic cells, with no surface, which were chosen from 8 for a low energy and a wide gap. First the learned potential PET-MAD-S 1.6 quenched them from the melt at a median rate of about 60 K/ps, with springs to keep hot anions from pairing. r²SCAN, in an earlier build of our DFT code, then aged each by keeping whichever of over 100 local disturbances lowered it, and r²SCAN+rVV10 relaxed it to zero stress. This record uses 2 of them.", "check_against_measurements": "This film and charge haven't been checked. In the method's main check, which it missed, singly charged ions' barriers in SiO₂ and As₂Se₃ were about a quarter too low. Six looser comparisons were from 56% too low to 31% too high, and four disputed or doubtful measurements were missed by factors of 2 to 9.", "known_errors": "Cells' barriers scatter by a median 21% of their mean. A missed chain leaves a barrier too high, and a missed site too low. Searched twice as hard from another seed, 11 barriers under 2.8 eV moved by a mean of 7% (37% at worst). Higher ones are usually too high: 11 moved by a mean of 12% (39% at worst), mostly downwards. The RPA, at r²SCAN's structures, differed from 113 full shells' barriers by a mean of 4%, and VASP's r²SCAN from 14 barriers by 1%. In cells four times as large, 9 barriers at charge +1 moved by a mean of 1.4%, and 3 other saddles weren't found again. Real films have rarer and deeper traps, and other defects, than a few small cells do.", "film_alone": {"atoms_in_a_cell": {"O": 63, "Sn": 21, "Zn": 21}, "density_g_per_cm3": 6.42, "r²SCAN_permittivity_at_Γ_as_a_median_of_three_cells": {"static": 15.03, "optical": 4.12}, "gap_at_Γ_eV": {"r²SCAN": 1.27, "r²SCAN+rVV10": 1.23, "PBEsol": 0.72, "HSE06": 2.41, "DD-PBE0": 3.04}}, "definitions": "A cell's barrier is the highest top on the lowest chain of hops found that takes the guest from its lowest site to a site at least 10 Å away, and counts from the lowest site. The search, in r²SCAN, pulled the guest from the low sites in many directions, ran elastic bands between some of them, converged the saddles that mattered, and relaxed to both sides of each. The other methods were run only at the first site and r²SCAN's one or two highest tops, so they can miss their own highest. It's that atom's own barrier, with no field and no other defect. The charge is the whole cell's, and the barrier has no correction for its images. The film's strain energy is that of its atoms as they stand, with the guest taken away, over the untouched film. Its lasting change compares the last site with the first, each emptied and relaxed. Two of the film's atoms count as bonded up to 0.33 Å over their covalent radii's sum, unless both are Si, Ge, B or P and they share two or more N, O or C neighbours. A bond is listed as broken or made only if their distance also changes by over 0.5 Å, and a metal's contacts with metals, Si or Ge aren't listed.", "this_charge's_mean_energy_over_the_stablest_at_mid-gap_eV": {"r²SCAN": 0.0, "HSE06": 0.0}, "mean_barrier_eV": {"r²SCAN": 4.52, "r²SCAN+rVV10": 4.52, "PBEsol": 4.21, "HSE06": 4.49, "DD-PBE0": 4.49}, "methods_spread_percent_of_r²SCAN's": 7, "methods_agree_on_the_cells'_order": true, "rates": {"about": "log₁₀ of the rate a second of such a move, from each method's mean barrier, with an assumed prefactor of 10¹³ a second, no field, and the film and the charge unchanged. An error of 0.2 eV is 1.5 powers of ten at 400 °C.", "100 °C": {"r²SCAN": -48.0, "r²SCAN+rVV10": -48.0, "PBEsol": -43.9, "HSE06": -47.6, "DD-PBE0": -47.6, "r²SCAN's_slowest_and_fastest_cells": [-53.4, -42.7]}, "400 °C": {"r²SCAN": -20.8, "r²SCAN+rVV10": -20.8, "PBEsol": -18.5, "HSE06": -20.6, "DD-PBE0": -20.6, "r²SCAN's_slowest_and_fastest_cells": [-23.8, -17.9]}}, "by_cell": {"cell 1": {"search": "13 paths that a learned potential proposed, 1191 pulls and 31 bands met 681 sites and 132 converged saddles, in 53,920 force calls, of which the last 433 gained little or nothing. It had gone on from a lower site that was found after it first ended.", "barrier_eV": {"r²SCAN": 4.12, "r²SCAN+rVV10": 4.12, "PBEsol": 3.79, "HSE06": 4.14, "DD-PBE0": 4.14}, "r²SCAN": {"lowest_site": {"film's_bonds_changed": {"broken": {"Sn–O": 18, "Zn–O": 31}, "made": {"Zn–O": 31, "Sn–O": 19}}, "neighbours_Å": "O 1.81, O 1.82, O 1.88, O 1.91, O 1.94", "guest's_Bader_charge_e": 2.5, "cell's_moment_μB": 0, "film's_strain_energy_eV": 7.54, "atoms_within_3.6_Å_of_the_guest_xyz": "O -1.18 -1.16 -0.73; O -0.89 1.56 -0.28; O 1.73 0.44 0.59; O -0.88 -0.50 1.62; O 1.00 -0.18 -1.65; O 1.06 -2.24 0.53; Sn -0.30 -1.49 -2.48; Sn -0.31 -2.47 1.91; Sn 2.94 0.01 -1.17; Zn -2.88 -0.69 1.20; Sn -2.24 2.36 1.12; Zn -1.94 2.35 -1.78; O 1.16 -1.01 3.21"}, "highest_top": {"distance_from_the_lowest_site_Å": 1.2, "film's_bonds_changed_since_then": {"broken": {"Zn–O": 17, "Sn–O": 7}, "made": {"Sn–O": 8, "Zn–O": 17}}, "neighbours_Å": "O 1.70, O 1.75, O 1.78, O 1.78", "guest's_Bader_charge_e": 2.43, "cell's_moment_μB": 0, "film's_strain_energy_eV": 8.02, "atoms_within_3.6_Å_of_the_guest_xyz": "O 0.38 -1.39 0.90; O -1.60 0.05 -0.71; O 0.44 1.54 0.78; O 0.84 0.27 -1.55; O -1.91 0.51 1.80; Sn -0.89 -0.50 -2.56; Sn 1.38 2.21 -1.08; Sn -1.15 -1.42 2.28; Sn -1.57 2.34 0.76; O -0.51 -2.38 -1.77; Zn 2.46 -1.10 1.63; O -0.78 2.99 -1.02; O 3.23 -0.75 -0.08; Zn 0.39 -3.31 -0.22; O 0.16 -0.26 3.35"}, "hops": [{"top_eV": 4.12, "neighbours_at_the_top_Å": "O 1.70, O 1.75, O 1.78, O 1.78", "next_site_eV": 0.77, "neighbours_there_Å": "O 1.71, O 1.73, O 1.77, O 1.79", "guest_moves_Å": 3.9, "film's_largest_move_Å": 2.3, "lesser_sites_passed": 5}, {"top_eV": 2.97, "top_is": "the highest point of a pull or a band, as no saddle converged", "neighbours_at_the_top_Å": "O 1.72, O 1.75, O 1.75, O 1.82", "next_site_eV": 1.46, "neighbours_there_Å": "O 1.72, O 1.74, O 1.77, O 1.82", "guest_moves_Å": 1.5, "film's_largest_move_Å": 2.6, "lesser_sites_passed": 4}, {"top_eV": 3.92, "neighbours_at_the_top_Å": "O 1.75, O 1.78, O 1.83, O 1.84", "next_site_eV": 2.36, "neighbours_there_Å": "O 1.82, O 1.83, O 1.85, O 1.87, O 1.93", "guest_moves_Å": 1.6, "film's_largest_move_Å": 1.8, "lesser_sites_passed": 10}, {"top_eV": 3.85, "neighbours_at_the_top_Å": "O 1.75, O 1.77, O 1.81, O 1.82", "next_site_eV": 1.66, "neighbours_there_Å": "O 1.77, O 1.84, O 1.84, O 1.91, O 1.92", "guest_moves_Å": 2.0, "film's_largest_move_Å": 1.9, "lesser_sites_passed": 2}, {"top_eV": 3.58, "neighbours_at_the_top_Å": "O 1.72, O 1.76, O 1.79, O 2.21, O 2.35", "next_site_eV": 0.15, "neighbours_there_Å": "O 1.78, O 1.80, O 1.85, O 1.85, O 2.00", "guest_moves_Å": 4.5, "film's_largest_move_Å": 2.9, "lesser_sites_passed": 5}, {"top_eV": 3.54, "top_is": "a site with next to no barrier beside it", "neighbours_at_the_top_Å": "O 1.69, O 1.73, O 1.73, O 1.91", "next_site_eV": 3.54, "neighbours_there_Å": "O 1.69, O 1.73, O 1.73, O 1.91", "guest_moves_Å": 1.4, "film's_largest_move_Å": 1.2}], "film's_bonds_changed_at_the_end": {"broken": {"Zn–O": 31, "Sn–O": 19}, "made": {"Sn–O": 17, "Zn–O": 34}}, "lasting_change_in_the_film_eV": -0.91}}, "cell 2": {"search": "9 paths that a learned potential proposed, 364 pulls and 9 bands met 327 sites and 48 converged saddles, in 22,457 force calls, of which the last 5,223 gained little or nothing. It had gone on from a lower site that was found after it first ended.", "barrier_eV": {"r²SCAN": 4.92, "r²SCAN+rVV10": 4.92, "PBEsol": 4.63, "HSE06": 4.83, "DD-PBE0": 4.84}, "r²SCAN": {"lowest_site": {"film's_bonds_changed": {"broken": {"Sn–O": 3, "Zn–O": 12}, "made": {"Sn–O": 3, "Zn–O": 12}}, "neighbours_Å": "O 1.78, O 1.81, O 1.82, O 1.91, O 1.93", "guest's_Bader_charge_e": 2.49, "cell's_moment_μB": 0, "film's_strain_energy_eV": 6.48, "atoms_within_3.6_Å_of_the_guest_xyz": "O 1.44 -0.56 -0.89; O 0.12 -0.96 1.53; O 0.99 1.39 0.64; O -1.06 -0.96 -1.26; O -1.68 0.83 0.46; O -0.36 1.66 -2.17; Zn 0.67 -2.16 -1.75; Zn -2.76 -0.83 -0.08; Zn 2.33 0.51 1.79; Zn 2.67 0.85 -1.31; Sn -1.94 2.35 -0.91; Zn -0.22 -2.98 1.37; Sn -0.66 -0.32 3.28; Sn -1.36 0.10 -3.16; O -2.21 -2.31 1.38; Sn 0.46 2.92 1.92"}, "highest_top": {"distance_from_the_lowest_site_Å": 7.4, "film's_bonds_changed_since_then": {"broken": {"Zn–O": 27, "Sn–O": 7}, "made": {"Sn–O": 4, "Zn–O": 23}}, "neighbours_Å": "O 1.75, O 1.77, O 1.79, O 1.81", "guest's_Bader_charge_e": 2.46, "cell's_moment_μB": 0, "film's_strain_energy_eV": 9.86, "atoms_within_3.6_Å_of_the_guest_xyz": "O 0.18 0.02 -1.74; O -0.93 0.67 1.35; O 1.67 0.27 0.57; O -0.99 -1.51 -0.10; O -0.35 2.45 -0.54; Sn -1.23 -1.39 -2.13; Zn 2.48 -1.49 0.04; O 1.26 -2.61 0.98; Zn -2.13 2.13 -0.66; Sn 0.36 1.33 2.77; Zn -2.63 -0.11 1.90; O -2.70 0.03 -1.84; Sn 3.05 1.68 -0.15; O 1.33 2.72 1.74; Zn 0.74 0.92 -3.35"}, "hops": [{"top_eV": 4.27, "top_is": "the highest point of a pull or a band, as no saddle converged", "neighbours_at_the_top_Å": "O 1.74, O 1.77, O 1.80, O 1.95, O 2.26", "next_site_eV": 2.82, "neighbours_there_Å": "O 1.70, O 1.71, O 1.79, O 1.86", "guest_moves_Å": 1.9, "film's_largest_move_Å": 0.8}, {"top_eV": 3.66, "top_is": "the highest point of a pull or a band, as no saddle converged", "neighbours_at_the_top_Å": "O 1.71, O 1.78, O 1.79, O 1.95, O 2.27", "next_site_eV": 1.66, "neighbours_there_Å": "O 1.72, O 1.78, O 1.81, O 1.82", "guest_moves_Å": 1.2, "film's_largest_move_Å": 2.1}, {"top_eV": 4.49, "neighbours_at_the_top_Å": "O 1.76, O 1.77, O 1.81, O 1.94", "next_site_eV": 2.46, "neighbours_there_Å": "O 1.76, O 1.84, O 1.88, O 1.89, O 1.90", "guest_moves_Å": 3.4, "film's_largest_move_Å": 1.9, "lesser_sites_passed": 4}, {"top_eV": 3.49, "neighbours_at_the_top_Å": "O 1.70, O 1.71, O 1.76, O 2.24", "next_site_eV": 0.73, "neighbours_there_Å": "O 1.70, O 1.77, O 1.79, O 1.80", "guest_moves_Å": 2.0, "film's_largest_move_Å": 3.2, "lesser_sites_passed": 2}, {"top_eV": 4.92, "neighbours_at_the_top_Å": "O 1.75, O 1.77, O 1.79, O 1.81", "next_site_eV": 3.29, "neighbours_there_Å": "O 1.73, O 1.75, O 1.76, O 1.77", "guest_moves_Å": 3.4, "film's_largest_move_Å": 1.9, "lesser_sites_passed": 4}, {"top_eV": 4.73, "neighbours_at_the_top_Å": "O 1.72, O 1.75, O 1.77, O 1.97", "next_site_eV": 2.81, "neighbours_there_Å": "O 1.75, O 1.76, O 1.76, O 1.76", "guest_moves_Å": 3.1, "film's_largest_move_Å": 2.4, "lesser_sites_passed": 1}], "film's_bonds_changed_at_the_end": {"broken": {"Sn–O": 11, "Zn–O": 27}, "made": {"Sn–O": 13, "Zn–O": 25}}, "lasting_change_in_the_film_eV": 0.77}}}, "doubts": ["Some of these results are doubtful; see the notes after them."], "notes_on_the_results": {"doubts": ["The search in cell 1 was still finding lower chains or sites near its end.", "At the highest top in cell 2, in PBEsol, an electron lies in the film, away from the guest.", "In cell 2 the guest leaves the film damaged, so a lower way probably exists, which may be a collective one."]}, "run_times": ["further relaxations at one charge, in r²SCAN at the searches' cutoff, in our DFT code, 2 runs (106 atoms): 84 to 88 s each on one H100.", "a stretch of the search for hops, in r²SCAN at the searches' cutoff, in our DFT code, 9 runs (106 atoms): 342 to 2,940 s each on one H100.", "searches for saddles and their ends with a learned potential, and not DFT, 8 runs (106 atoms): 310 to 625 s each on one shared H100.", "saddles from proposed paths, in r²SCAN at the searches' cutoff, in our DFT code, 4 runs (106 atoms): 58 to 201 s each on one H100.", "bands that could complete a lower chain, in r²SCAN at the searches' cutoff, in our DFT code (106 atoms): 53 s on one H100.", "relaxations of the film with the guest taken out, in r²SCAN at the searches' cutoff, in our DFT code, 4 runs (105 atoms): 387 to 744 s each on 4 vCPUs (AMD EPYC 9755).", "single points in r²SCAN, with the search for lower states, in our DFT code, 10 runs (105 to 106 atoms): 56 to 786 s each on 8 vCPUs (AMD EPYC 9755).", "single points in r²SCAN, then r²SCAN+rVV10, then PBEsol, with the search for lower states, in our DFT code, 5 runs (106 atoms): 154 to 198 s each on 8 vCPUs (AMD EPYC 9755, AMD EPYC 9845).", "single points in HSE06, then DD-PBE0, with the search for lower states, in our DFT code, 5 runs (106 atoms): 29 to 37 s each on one H100."]}